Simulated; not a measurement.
{"formula": "Ba2Mg3H10", "space_group": "C2/m", "property": "spin–orbit splittings at the band edges", "method": {"name": "r²SCAN with spin–orbit coupling", "program": "dft", "known_error": "In our tests on 11 semiconductors with no atom heavier than tellurium, r²SCAN's split-off energies were typically 5% under the measured ones (in Carrier and Wei, arXiv:cond-mat/0403409), while its gaps are usually too narrow, and its spin splittings have had only one test against measurement (Sakano et al., arXiv:1205.3005)."}, "notes": ["The bands, and so the gap, were made self-consistent with spin–orbit coupling, with no atom moved.", "The crystal has an inversion, which with time reversal keeps every level twofold, so no band's spins are split.", "Coordinates of k are in the reciprocal axes of the conventional cell.", "The remaining notes are on the crystal's structure and ground state.", "The gap in r²SCAN is typically 20 to 30% too narrow, by our tests."], "values": {"r²SCAN_gap_without_the_coupling_eV": 3.61, "r²SCAN_gap_with_the_coupling_eV": 3.61, "valence_top_at": "near k = (0.98, 0.31, 0)", "conduction_bottom_at": "zone-boundary point k = (1, 0, −0.5)", "valence_spin_splitting_meV": 0, "valence_spin_splitting_coefficient_α_eV_Å": 0, "conduction_spin_splitting_meV": 0, "conduction_spin_splitting_coefficient_α_eV_Å": 0}, "structure": {"cell": {"a": 17.936, "b": 5.835, "c": 7.836, "beta": 111.92}, "sites": [["Ba", "4i", 0.1149, 0, 0.7238], ["Ba", "4i", 0.215, 0, 0.3064], ["Mg", "4g", 0, 0.2457, 0], ["Mg", "4i", 0.3266, 0, 0.988], ["Mg", "4i", 0.4268, 0, 0.5547], ["H", "4e", 0.25, 0.25, 0], ["H", "4h", 0, 0.2811, 0.5], ["H", "4i", 0.0226, 0, 0.1804], ["H", "4i", 0.2671, 0, 0.7265], ["H", "4i", 0.3651, 0, 0.2552], ["H", "4i", 0.4771, 0, 0.8231], ["H", "8j", 0.1097, 0.2405, 0.0177], ["H", "8j", 0.1502, 0.2639, 0.4847]], "relaxed_in": "r²SCAN", "starting_structure": "a calculated one from the Materials Project"}, "ground_state": {"method": "r²SCAN", "program": "dft", "energy_above_hull_meV_per_atom": 0, "magnetic_order": "none"}, "notes_on_the_results": {"notes": ["Without the coupling, neither edge is a threefold level that lies clear of the other bands, so no split-off energy is given."]}, "run_times": {"this_property": ["r²SCAN+SOC single point with band energies (30 atoms, 24 k-points, with a search for the band edges over many further k-points): 20 s on 16 vCPUs (AMD EPYC)."]}}